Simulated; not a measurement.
{"formula": "MgMn2S4", "space_group": "I4_1/amd", "property": "orbital make-up of the electronic states", "method": {"name": "r²SCAN, with Löwdin's projections of the states", "program": "our DFT code", "known_error": "In our tests on 61 crystals, our DFT code and VASP agreed within 0.05 eV on a centre and 1 point on a share nine times in ten, but another choice of orbitals often changes a share by 10 to 60% of itself, and typically moves a centre by 0.1 eV, or by 0.3 for an early metal's d and 0.7 for a metal's p."}, "notes": ["Our DFT code projects the states on free atoms' orbitals, made orthogonal by Löwdin's method, and our own script averages over energy, so counts and shares are approximate.", "A shell's centre is the mean energy of the middle 80% of its filled states, over all its element's atoms, and its marks are the means around their 10% and 90% points. Its count includes its share of the bonds, so a formally empty shell has one too.", "Energies are from the Fermi level, and states are counted down to −12 eV, or −17 for S 3p. A shell may have gaps between its marks, so its centre is a mean and needn't be a level. Weight in a distant band can pull a mark far out, and the centre too.", "Densities of states are of both spins, and are converged to about 5%, except beside narrow peaks and in dips. Those at the Fermi level are averaged over about 0.1 eV, so beside a steep edge they take in its tail.", "The rest of the states lies in shells that aren't named, such as most elements' outer s, or in no orbital, as between the atoms. Most metals' empty p shells aren't projected on, so their neighbours' counts and shares take in part of that weight.", "The remaining notes are on the crystal's structure and ground state.", "Without a U, r²SCAN can turn an insulating sulfide or selenide with moments into a metal, as r²SCAN did GaV₄S₈ in our tests, though most such metals had no gap in HSE06 either.", "r²SCAN can give a metal moments that are too large, or that the real one lacks, and can choose the wrong order."], "caution": "The crystal's structure or ground state is in some doubt; see the notes after the results.", "structure": {"origin_choice": 2, "cell": {"a": 7.478, "c": 9.647}, "sites": [["Mg", "4a", 0, 0.75, 0.125], ["Mn", "8d", 0, 0, 0.5], ["S", "16h", 0, 0.0268, 0.2567]], "relaxed_in": "r²SCAN", "starting_structure": "a calculated one from the Materials Project"}, "values": {"filled_shells": {"Mn 3d": {"electrons_per_atom": 5.2, "centre_eV": -3.49, "lower_mark_eV": -4.9, "upper_mark_eV": -1.6}, "S 3p": {"electrons_per_atom": 5.0, "centre_eV": -3.36, "lower_mark_eV": -5.3, "upper_mark_eV": -1.3}}, "states_at_the_fermi_level_per_eV_per_atom": 0.27, "mean_states_per_eV_per_atom_in_ranges_from_the_fermi_level": {"−1.5 to 0 eV": 0.3, "−0.3 to 0 eV": 0.3, "0 to 0.3 eV": 0.25, "0 to 1.5 eV": 0.22}, "shares_at_the_fermi_level_percent": {"S 3p": 58, "Mn 3d": 37, "the rest": 5}, "states_at_the_fermi_level_per_eV_per_atom_of_its_element": {"Mn 3d": 0.35, "S 3p": 0.27}}, "ground_state": {"method": "r²SCAN", "program": "our DFT code", "energy_above_hull_meV_per_atom": 61, "magnetic_order": "antiferromagnetic"}, "notes_on_the_results": {"notes": ["Within 1.5 eV of the Fermi level the density of states, per eV and atom and averaged over about 0.1 eV, is highest (0.54) at +0.50 eV. It stays above half of that from +0.23 to +0.72 eV. Within 1.5 eV of the Fermi level it is lowest (0.006) at +1.15 eV.", "The remaining notes are on the crystal's structure and ground state.", "The crystal's relaxation began in space group Fd-3m with 14 atoms in the primitive cell, and didn't keep that symmetry.", "Another structure of this formula, one from the Materials Project in space group Imma, lies 19 meV per atom below the crystal.", "Against the structure on which the magnetic orders were first compared, the lowest one's relaxation strains the crystal by up to 6.5% and shifts atoms by up to 0.06 Å."]}, "run_times": {"this_property": ["Our DFT code, r²SCAN single point with density of states (14 atoms, 7×7×7 k-mesh, 13×13×13 k-mesh for the density of states, spin-polarised): 2.5 min on 16 vCPUs (Intel Xeon)."]}}